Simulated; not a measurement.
{"formula": "Al2CO", "space_group": "I-42d", "property": "second-order optical susceptibility", "method": {"name": "r²SCAN perturbation theory to third order, for the electrons at low frequency with the ions held", "program": "The DFT code for the response for the crystal's structure, with our own scripts for the figures over directions", "known_error": "In our tests on 17 crystals with gaps over 1.5 eV in r²SCAN, a main entry was typically 15% from the one measured with infrared light and at worst 3 times it, in NaNO₂, and small entries were far rougher."}, "notes": ["The response has local fields but no excitons, and keeps r²SCAN's own gap, which is about 2.4 eV on its k-mesh, though a mesh can miss the band edges.", "d is half of χ⁽²⁾, in Voigt's notation with x, y and z along a, b and c. Symmetry, and Kleinman's at low frequency, gives the entries that aren't listed, and all change sign in the inverted crystal.", "A powder's d is Kurtz and Perry's root mean square over orientations, which ignores phase matching. The largest d is a size, without its sign.", "Miller's ratio is the powder's d over the cube of the mean linear susceptibility.", "A direction in square brackets is a lattice vector's.", "The remaining notes are on the crystal's structure and ground state.", "The gap in r²SCAN is typically 20 to 30% too narrow, by our tests."], "values": {"powder_d_pm_per_V": 1.11, "largest_d_with_pump_and_harmonic_polarised_alike_pm_per_V": 1.52, "light_polarised_for_that_d": "along [221]", "d_pm_per_V": {"d14": -1.32}, "refractive_indices_for_light_polarised": {"across c": 2.27, "along c": 2.236}, "miller_ratio_pm_per_V": 0.016}, "measured": ["Measured on Al2OC (hexagonal, P63mc): refractive index 2.11 (at 589 nm, in the basal plane).", "Measured on Al2OC (hexagonal, P63mc): refractive index 2.16 (at 589 nm, along c)."], "structure": {"cell": {"a": 4.413, "c": 9.179}, "sites": [["Al", "8d", 0.2392, 0.25, 0.125], ["C", "4a", 0, 0, 0], ["O", "4b", 0, 0, 0.5]], "relaxed_in": "r²SCAN", "starting_structure": "a calculated one from the Alexandria database"}, "ground_state": {"method": "r²SCAN", "program": "dft", "energy_above_hull_meV_per_atom": 102, "magnetic_order": "none"}, "notes_on_the_results": {"notes": ["The structure was relaxed with older ones, and in this build has forces of up to 0.02 eV/Å.", "The remaining notes are on the crystal's structure and ground state.", "Another structure of this formula, one from the Materials Project in space group Pna2_1, lies 20 meV per atom below the crystal."]}, "run_times": {"this_property": ["r²SCAN DFPT Raman tensors and χ⁽²⁾ with their ground state (8 atoms, 5×5×5 k-mesh, further k-points of its own for the field's response): 43 s on 16 vCPUs (Intel Xeon)."]}}